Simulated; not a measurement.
{"formula": "Cs4Sc6CCl13", "space_group": "I4_1/amd", "property": "orbital make-up of the electronic states", "method": {"name": "r²SCAN+rVV10, with Löwdin's projections of the states", "program": "our DFT code", "known_error": "In our tests on 61 crystals, our DFT code and VASP agreed within 0.05 eV on a centre and 1 point on a share nine times in ten, but another choice of orbitals often changes a share by 10 to 60% of itself, and typically moves a centre by 0.1 eV, or by 0.3 for an early metal's d and 0.7 for a metal's p."}, "notes": ["Our DFT code projects the states on free atoms' orbitals, made orthogonal by Löwdin's method, and our own script averages over energy, so counts and shares are approximate.", "A shell's centre is the mean energy of the middle 80% of its filled states, over all its element's atoms, and its marks are the means around their 10% and 90% points. Its count includes its share of the bonds, so a formally empty shell has one too.", "Energies are from the Fermi level, and states are counted down to −17 eV. A shell may have gaps between its marks, so its centre is a mean and needn't be a level. Weight in a distant band can pull a mark far out, and the centre too.", "Densities of states are of both spins, and are converged to about 5%, except beside narrow peaks and in dips. Those at the Fermi level are averaged over about 0.1 eV, so beside a steep edge they take in its tail.", "The empty d shell of Cs isn't projected on, though those of Ca, Sr and Ba are. So the other atoms' figures take in part of that weight, and can read up to about a fifth higher than they would beside one of those three.", "The rest of the states lies in shells that aren't named, such as most elements' outer s, or in no orbital, as between the atoms. Most metals' empty p shells aren't projected on, so their neighbours' counts and shares take in part of that weight.", "The d shell of Sc is wide enough to take in part of the neighbours' states, so its weight in the filled states and at the Fermi level can be too high.", "These states are calculated without spin–orbit coupling, which would split Cs 5p.", "The remaining notes are on the crystal's structure and ground state.", "Without a U, r²SCAN+rVV10 can turn an insulating oxide or halide with moments into a metal.", "r²SCAN+rVV10 can give a metal moments that are too large, or that the real one lacks, and can choose the wrong order."], "caution": "The crystal's structure or ground state is in some doubt; see the notes after the results.", "values": {"filled_shells": {"Cs 5p": {"electrons_per_atom": 6.0, "centre_eV": -10.88, "lower_mark_eV": -11.4, "upper_mark_eV": -10.2}, "Sc 3d": {"electrons_per_atom": 1.8, "centre_eV": -2.98, "lower_mark_eV": -7.1, "upper_mark_eV": -0.2}, "C 2p": {"electrons_per_atom": 3.4, "centre_eV": -3.23, "lower_mark_eV": -3.6, "upper_mark_eV": -3.1}, "Cl 3p": {"electrons_per_atom": 5.6, "centre_eV": -6.04, "lower_mark_eV": -7.2, "upper_mark_eV": -5.0}}, "states_at_the_fermi_level_per_eV_per_atom": 0.27, "mean_states_per_eV_per_atom_in_ranges_from_the_fermi_level": {"−1.5 to 0 eV": 0.14, "−0.3 to 0 eV": 0.39, "0 to 0.3 eV": 0.14, "0 to 1.5 eV": 0.21}, "shares_at_the_fermi_level_percent": {"Sc 3d": 92, "Cl 3p": 3, "the rest": 5}, "states_at_the_fermi_level_per_eV_per_atom_of_its_element": {"Sc 3d": 1.01, "C 2p": 0.003, "Cl 3p": 0.016}}, "structure": {"origin_choice": 2, "cell": {"a": 15.16, "c": 10.301}, "sites": [["Cs", "16g", 0.3422, 0.5922, 0.875], ["Sc", "8e", 0, 0.25, 0.0923], ["Sc", "16h", 0, 0.1024, 0.8764], ["C", "4a", 0, 0.75, 0.125], ["Cl", "4b", 0, 0.25, 0.375], ["Cl", "16g", 0.1682, 0.4182, 0.875], ["Cl", "16h", 0, 0.0811, 0.6258], ["Cl", "16h", 0, 0.0817, 0.1259]], "relaxed_in": "r²SCAN+rVV10", "starting_structure": "a calculated one from the Materials Project"}, "ground_state": {"method": "r²SCAN+rVV10", "program": "our DFT code", "energy_above_hull_meV_per_atom": 0, "magnetic_order": "ferromagnetic", "kind_of_order_is_decided_in_this_method": false}, "notes_on_the_results": {"notes": ["Within 1.5 eV of the Fermi level the density of states, per eV and atom and averaged over about 0.1 eV, is highest (1.58) at the upper end of that range. Unaveraged, it is under 0.002, as in a gap or a very light band, from about −3.08 to −0.63 eV.", "The remaining notes are on the crystal's structure and ground state.", "The magnetic order is undecided, since the lowest states are too close to rank with confidence.", "The ground state's Fermi level lies about 0.2 eV below a gap of about 0.3 eV, with 2 holes between them for every 48 atoms."]}, "run_times": {"this_property": ["Our DFT code, r²SCAN+rVV10 single point with density of states (48 atoms, 4×4×4 k-mesh, 8×8×8 k-mesh for the density of states, spin-polarised): 9.7 min on 16 vCPUs (AMD EPYC)."]}}